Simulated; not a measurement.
{"formula": "Mn3Pt4Al", "space_group": "I4/mmm", "property": "Bader charges", "method": {"name": "r²SCAN, with Bader's analysis of the density", "program": "our DFT code", "known_error": "In our tests on over 100 crystals, our DFT code's and VASP's mean charges of an element differed by 0.01 e in the median, and by about 0.3 e at most, in perchlorates, where our DFT code's match a calculation with all the electrons."}, "notes": ["A Bader charge is not an oxidation state: in a salt it's usually smaller, and in an alloy it also counts how the atoms share the space.", "Our own script averages the atoms' charges, and gives any maximum of the density on a bond between two like atoms of a non-metal or metalloid to those atoms.", "Electrons between the atoms, as in an electride, count as an atom's unless the density has a maximum there.", "The values leave out spin–orbit coupling.", "The remaining notes are on the crystal's structure and ground state.", "r²SCAN can give a metal moments that are too large, or that the real one lacks, and can choose the wrong order.", "r²SCAN's large moments on Mn made several metals' volumes over 5% too large in our tests."], "caution": "The crystal's structure or ground state is in some doubt; see the notes after the results.", "structure": {"cell": {"a": 4.058, "c": 14.263}, "sites": [["Mn", "2a", 0, 0, 0], ["Mn", "4e", 0, 0, 0.2494], ["Pt", "8g", 0, 0.5, 0.121], ["Al", "2b", 0, 0, 0.5]], "relaxed_in": "r²SCAN", "starting_structure": "a calculated one from the Alexandria database"}, "values": {"mean_charges_e": {"Mn": 0.97, "Pt": -1.25, "Al": 2.08}, "mean_basin_volumes_Å3": {"Mn": 10.2, "Pt": 20.4, "Al": 5.3}}, "ground_state": {"method": "r²SCAN", "program": "our DFT code", "energy_above_hull_meV_per_atom": 16, "magnetic_order": "antiferromagnetic"}, "notes_on_the_results": {"notes": ["The remaining notes are on the crystal's structure and ground state.", "In its magnetic order, a distortion strains the crystal by up to 0.4%, which is averaged out in the structure that is given."]}, "run_times": {"this_property": ["Our DFT code, r²SCAN single point with Bader charges (16 atoms, 400 k-points, spin-polarised): 48 s on 16 vCPUs (AMD EPYC)."]}}